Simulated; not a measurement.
{"formula": "CdZn7Se8", "space_group": "F-43m", "property": "point defect", "of": {"defect": "interstitial H"}, "method": {"name": "DD-RSH-CAM supercell at one k-point, with the atoms held where r²SCAN left them after a search in PBEsol, and corrected for its size", "program": "VASP 6.6.1, with our DFT code for the band gap and the permittivities, and pydefect 0.10.1 for the correction", "known_error": "Hydrogen's levels were 0.13 eV from measured ones on average in eight semiconductors."}, "notes": ["Charges from +1 to −1 were calculated, in a supercell of 64 atoms whose images lie 11.5 Å apart. There, at one mean-value k-point, away from Γ, VASP relaxed twelve defect structures with PBEsol, and then, with r²SCAN, the best at each charge that the defect held. A relaxation stops, often at its first step in the second functional, once it is predicted to gain under 4 meV more in the first or 8 meV in the second, and that gain is counted. One that runs out of steps may have up to 50 meV left. The size correction (after Kumagai and Oba) uses a static permittivity of 9.6.", "VASP then ran DD-RSH-CAM on four of the defect's structures and on the perfect cell, with the atoms held. Those are the states that were stable in r²SCAN or might become so, and the hybrid hasn't tested any other charge. The valence-band top is the perfect cell's highest level, moved by r²SCAN's step from its k-point to the true top, and the gap of 2.8 eV is DD-RSH-CAM's by our DFT code. DD-RSH-CAM's share of exact exchange falls from 100% at short range to 16% at long range, which is the inverse of the crystal's electronic permittivity, and is half way between at 0.4 Å.", "Only its likeliest places were calculated, so a lower one may have been missed. Only the nearest neighbours are listed, so longer bonds may be left out.", "The remaining notes are on the crystal's structure and ground state.", "The gap in r²SCAN is typically 20 to 30% too narrow, by our tests."], "values": {"host_band_gap_eV": 2.83, "stable_charges": [1, -1], "transition_levels": [{"charges": "+1/-1", "above_valence_band_eV": 1.97, "below_conduction_band_eV": 0.86}]}, "structure": {"cell": {"a": 11.452}, "sites": [["Cd", "4a", 0, 0, 0], ["Zn", "4b", 0.5, 0.5, 0.5], ["Zn", "24g", 0.0007, 0.25, 0.25], ["Se", "16e", 0.3749, 0.3749, 0.3749], ["Se", "16e", 0.8692, 0.8692, 0.8692]], "relaxed_in": "r²SCAN", "starting_structure": "an ordered model of a disordered alloy, made by putting other elements into a structure from the Materials Project or the Crystallography Open Database and relaxing it with the learned potential PET-OMat"}, "ground_state": {"method": "r²SCAN", "program": "our DFT code", "energy_above_hull_meV_per_atom": 12, "magnetic_order": "none"}, "notes_on_the_results": {"notes": ["As the Fermi level rises through the gap, the defect's charge goes from +1 to −1. (+1/−1) lies 1.97 eV above the valence-band top and 0.86 eV below the conduction-band bottom. It takes more than one electron at once (negative U), and there the charge 0 lies 0.54 eV higher.", "Counting from the valence-band top, the study from r²SCAN's energies, in HSE06's gap of 2.2 eV, has (+1/−1) at 1.54 eV. That puts (+1/−1) 0.67 eV below HSE06's conduction-band bottom.", "At a charge of +1, it has 1 Se at 1.50 Å, and one Zn atom has moved 0.7 Å away from it. At a charge of −1, it has 2 Zn at 1.73 Å."]}, "run_times": {"this_property": ["Our DFT code, r²SCAN DFPT permittivity and Born charges with their ground state (16 atoms, 4×4×4 k-mesh, 4×4×4 k-mesh for the density and further k-points of its own for the field's response): 30 s on 16 vCPUs (AMD EPYC).", "Our DFT code, RPA@r²SCAN dielectric matrix at one q-point with its ground state (16 atoms, 1 k-point, 1,566 empty bands, 150 eV screening cutoff): 35 s on 16 vCPUs (AMD EPYC).", "Our DFT code, DD-RSH-CAM single point (16 atoms, 3×3×3 k-mesh): 33 s on 16 vCPUs (AMD EPYC).", "Our DFT code, r²SCAN single point (16 atoms, 3×3×3 k-mesh): 6 s on 4 vCPUs (AMD EPYC).", "Our DFT code, HSE06 single point (16 atoms, 3×3×3 k-mesh): 28 s on 16 vCPUs (AMD EPYC).", "Our DFT code, r²SCAN single point with band energies (16 atoms, 4×4×4 k-mesh, bands at 4 k-points): 8 s on 4 vCPUs (AMD EPYC).", "Our DFT code, r²SCAN DFPT Γ-point phonons, permittivity and Born charges with their ground state (16 atoms, 4×4×4 k-mesh, 4×4×4 k-mesh for the density and further k-points of its own for the field's response): 78 s on 16 vCPUs (AMD EPYC).", "pydefect, finite-size charge corrections, 17 runs: 2 to 4 s each on 4 vCPUs (AMD EPYC), summing to 53 s.", "Its runs, timed or not, include those on the perfect crystal, and the semilocal search for the defect's structures."]}}